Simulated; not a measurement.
{"formula": "VMo5Rh6", "space_group": "Immm", "property": "relaxed structure and formation energy", "method": {"name": "r²SCAN", "program": "dft", "known_error": "On alloys and other crystals with few anions or none in our tests, it missed measured formation enthalpies by 0.05 eV per atom and volumes by 1.5% on average. Its competing phases and elements may have used any of our builds. Put on one zero, their energies agreed within 0.13 meV per atom in nine of ten, but about one magnetic run in fifty ended in another state."}, "notes": ["A learned potential took the relaxation's first steps, and DFT finished it. No distortion of lower symmetry was looked for, except any that an order of spins or orbitals brings, so the crystal may be unstable against one.", "The hull is built from a list of measured and predicted phases of these elements, in the same method. Most of those were relaxed by a learned potential and then loosely by DFT, which in a few left the potential's cell as it was.", "In our tests the cohesive energies of 22 transition metals missed by 0.4 eV per atom on average, and a compound carries its elements' errors in proportion.", "The states at the Fermi level are averaged over about 0.1 eV.", "A label such as Mo1 counts that element's sites, in the structure's order.", "The formation energy is relative to bcc V, bcc Mo and fcc Rh.", "Our list of phases has no other structure of this formula, so none was compared."], "structure": {"cell": {"a": 3.85, "b": 7.724, "c": 11.553}, "sites": [["V", "2a", 0, 0, 0], ["Mo", "2d", 0.5, 0, 0.5], ["Mo", "4i", 0, 0, 0.3326], ["Mo", "4j", 0.5, 0, 0.166], ["Rh", "4h", 0, 0.2535, 0.5], ["Rh", "8l", 0, 0.2485, 0.1662]], "relaxed_in": "r²SCAN", "before_relaxation": {"source": "a calculated one from the Alexandria database", "space_group": "Immm", "cell": {"a": 3.876, "b": 7.795, "c": 11.647}, "sites": [["V", "2a", 0, 0, 0], ["Mo", "2d", 0.5, 0, 0.5], ["Mo", "4i", 0, 0, 0.3327], ["Mo", "4j", 0.5, 0, 0.1661], ["Rh", "4h", 0, 0.2537, 0.5], ["Rh", "8l", 0, 0.2484, 0.1661]]}}, "values": {"formation_energy_eV_per_atom": -0.217, "energy_above_hull_meV_per_atom": 20, "cohesive_energy_eV_per_atom": 5.67, "band_gap_eV": 0.0, "states_at_fermi_level_per_eV_per_atom": 0.6, "unenhanced_sommerfeld_coefficient_mJ_per_K2_per_mol_of_atoms": 1.4, "density_g_per_cm3": 11.1, "volume_Å3_per_atom": 14.32, "magnetic_order": "none", "dimensions_of_bonding": 3, "is_polar": false, "nearest_neighbours_Å": {"Mo–Rh": 2.7, "V–Rh": 2.71, "Mo–Mo": 2.72}, "neighbours": {"V": "8 Rh at 2.71 Å and 4 Mo at 2.72 Å [cuboctahedron]", "Mo1": "4 Mo at 2.73 Å and 8 Rh (4 at 2.73 and 4 at 2.75 Å) [cuboctahedron]", "Mo2": "8 Rh (2 at 2.72, 4 at 2.73 and 2 at 2.75 Å) and 4 Mo (2 at 2.72 and 2 at 2.73 Å) [cuboctahedron]", "Mo3": "8 Rh (2 at 2.70, 4 at 2.72 and 2 at 2.74 Å), 2 V at 2.72 Å and 2 Mo at 2.72 Å [cuboctahedron]", "Rh1": "6 Mo (2 at 2.70 and 4 at 2.75 Å), 2 V at 2.71 Å and 4 Rh at 2.72 Å [cuboctahedron]", "Rh2": "1 V at 2.71 Å, 7 Mo (3 at 2.72, 3 at 2.73 and 1 at 2.74 Å) and 4 Rh (2 at 2.72 and 2 at 2.73 Å) [cuboctahedron]"}, "shortest_distances_of_other_pairs_Å": {"V–V": 3.85}, "lowest_mixture_of_other_formulas": [{"formula": "MoRh2", "space_group": "Pnma", "share_of_atoms": 0.375, "formation_energy_eV_per_atom": -0.256, "structure_is_from": "Alexandria"}, {"formula": "VRh3", "space_group": "P6_3/mmc", "share_of_atoms": 0.333, "formation_energy_eV_per_atom": -0.424, "structure_is_from": "the Materials Project"}, {"formula": "Mo", "share_of_atoms": 0.292}], "energy_above_that_mixture_meV_per_atom": 20}, "notes_on_the_results": {"notes": ["The VRh₃ in the mixture lies 9 meV per atom below a measured form, which is in space group Pm-3m (COD 1523066).", "No lower state came from starting with parallel or opposed spins."]}, "run_times": {"relaxation_and_ground_state": ["The learned potential PET-OMat, first guess at the structure, which DFT may not use (12 atoms): 13 s on 4 vCPUs (AMD EPYC).", "r²SCAN single point, 7 runs (12 atoms): from 12 s (189 k-points, light settings) to 28 s (189 k-points, spin-polarised, light settings) on 4 vCPUs (AMD EPYC), summing to 2.2 min.", "r²SCAN single point, 4 runs: from 13 s (12 atoms, 540 k-points) to 37 s (24 atoms, 160 k-points, spin-polarised, light settings) on 16 vCPUs (AMD EPYC), summing to 1.9 min.", "r²SCAN relaxation, 2 runs (12 atoms): 11 s (288 k-points, 6 steps) and 18 s (540 k-points, 4 steps) on 16 vCPUs (AMD EPYC).", "r²SCAN single point with band energies (12 atoms, 288 k-points, bands at 192 k-points): 14 s on 16 vCPUs (AMD EPYC).", "Together these used 51 vCPU-minutes."]}}